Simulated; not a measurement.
{"formula": "Li3TlTiS4", "space_group": "P-43m", "property": "point defect", "of": {"defect": "Co on Li's site"}, "method": {"name": "HSE06 supercell at one k-point, with the atoms held where r²SCAN+rVV10 left them after a search in PBEsol, and corrected for its size", "program": "VASP 6.6.1, with our DFT code for the band gap and the permittivities, and pydefect 0.10.1 for the correction", "known_error": "Twelve levels of V to Ni in five semiconductors, none an oxide or halide, lay 0.2 eV too near the valence band on average and up to 0.75."}, "notes": ["Charges from +4 to −2 were calculated, in a supercell of 54 atoms whose images lie 10.5 Å apart. There, at one mean-value k-point, away from Γ, VASP relaxed 36 defect structures with PBEsol, and then, with r²SCAN+rVV10, the best at each charge that the defect held. A relaxation stops, often at its first step in the second functional, once it is predicted to gain under 4 meV more in the first or 8 meV in the second, and that gain is counted. One that runs out of steps may have up to 50 meV left. The size correction (after Kumagai and Oba) uses a static permittivity of 7.6.", "Only the nearest neighbours are listed, so longer bonds may be left out.", "In such a compound of Tl, HSE06's gap may be too wide as well as too narrow, and the levels' depths err with it.", "The remaining notes are on the crystal's structure and ground state.", "The gap in r²SCAN+rVV10 is typically 20 to 30% too narrow, by our tests."], "caution": "Some of these results are doubtful; see the notes after them.", "structure": {"cell": {"a": 6.075}, "sites": [["Li", "3c", 0, 0.5, 0.5], ["Tl", "1a", 0, 0, 0], ["Ti", "1b", 0.5, 0.5, 0.5], ["S", "4e", 0.2869, 0.2869, 0.2869]], "relaxed_in": "r²SCAN+rVV10", "starting_structure": "a calculated one, made by putting other elements into a structure from the Materials Project or the Crystallography Open Database and relaxing it with the learned potential PET-OMat"}, "values": {"host_band_gap_eV": 3.6, "stable_charges": [1, 0], "further_charges_may_be_stable": true, "transition_levels": [{"charges": "+1/0", "above_valence_band_eV": 2.08, "below_conduction_band_eV": 1.52}]}, "ground_state": {"method": "r²SCAN+rVV10", "program": "our DFT code", "energy_above_hull_meV_per_atom": 75, "magnetic_order": "none"}, "notes_on_the_results": {"notes": ["VASP then ran HSE06 on six of the defect's structures and on the perfect cell, with the atoms held. Those are the states that were stable in r²SCAN or might become so, with any other spin that lay lowest in PBEsol but that neither of the two could hold, and the hybrid hasn't tested any other charge. The valence-band top is the perfect cell's highest level, moved by r²SCAN's step from its k-point to the true top, and the gap of 3.6 eV is HSE06's by our DFT code. These values leave out spin–orbit coupling, which narrows the ground state's gap by 0.07 eV.", "As the Fermi level rises through the gap, the defect's charge goes from +1 to 0. (+1/0) lies 2.08 eV above the valence-band top and 1.52 eV below the conduction-band bottom. No negative state was found to be stable in the gap (though the crossing (0/−1) lies only 0.08 eV inside the conduction band).", "Counting from the valence-band top, the study from r²SCAN+rVV10's energies, in the same gap, has (+1/0) at 1.88 eV; (0/−1) at 3.41 eV.", "At a charge of +1, with three unpaired electrons and 91% of the atoms' spin on one Co, it has 4 S at 2.31 Å and 2 Ti at 2.87 Å, where Li had 4 S at 2.53 Å and 2 Ti at 3.04 Å. At a charge of 0, with two unpaired electrons and 87% of the atoms' spin on one Co, it has 4 S at 2.30 Å and 2 Ti at 2.82 Å, where Li had 4 S at 2.53 Å and 2 Ti at 3.04 Å.", "At a charge of −1, HSE06 leaves a force of 0.8 eV/Å, net of any in the perfect cell, on an atom of a localised state that misses being stable by 0.08 eV, so that state might gain up to some tenths of an eV by relaxing.", "At a charge of +4 at least one starting structure didn't settle, or rearranged the whole cell, and is left out. Where Co has a partly filled d or f shell, its levels are less sure, since its structures and spins come from semilocal functionals, and a hybrid too can misplace such a shell. At a charge of −2 a state with two unpaired electrons lay lowest in PBEsol, but had some of its charge in a band. So the one that was kept, with no unpaired electrons, may be an excited state, and that charge more stable than it seems.", "These further numbers aren't settled. A state at a charge of −2 isn't counted, since a carrier is held only weakly or loosely, and a distortion that wasn't calculated might trap it. If it is counted, then by HSE06's own states, at +4, +2, +1, 0, −1 and −2, the uncounted state at a charge of −2 misses being stable by 0.24 eV. The energy of so spread an electron depends on the cell. At its one k-point, the perfect crystal's lowest empty level lies 0.05 eV above the conduction-band bottom, and the electron gains up to 0.10 eV by exchange with itself."]}, "run_times": {"this_property": ["Our DFT code, r²SCAN single point, 2 runs (9 atoms): 7 s (256 k-points) and 8 s (54 k-points) on 4 vCPUs (AMD EPYC).", "Our DFT code, r²SCAN single point with band energies, 3 runs (9 atoms): from 8 s (54 k-points, bands at 19 k-points) to 8 s (5×5×5 k-mesh, bands at 4 k-points) on 4 vCPUs, summing to 24 s.", "Our DFT code, HSE06 single point with band energies, 2 runs (9 atoms, 54 k-points): 23 s (bands at 2 k-points) and 30 s (bands at 1 k-point) on 16 vCPUs (Intel Xeon).", "Our DFT code, r²SCAN DFPT Γ-point phonons, permittivity and Born charges with their ground state (9 atoms, 5×5×5 k-mesh, further k-points of its own for the field's response): 20 s on 16 vCPUs (Intel Xeon).", "pydefect, finite-size charge corrections, 44 runs: 1 to 3 s each on 4 vCPUs (AMD EPYC), summing to 91 s.", "Its runs, timed or not, include those on the perfect crystal, and the semilocal search for the defect's structures."]}}